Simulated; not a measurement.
{"formula": "Ti3Sb", "space_group": "Cmcm", "property": "magnetic ground state among collinear orders", "method": {"name": "r²SCAN", "program": "dft", "known_error": "On metals with no moment on V to Ni or in an f shell in our tests, it told rightly whether a magnet has a net moment or is an antiferromagnet in 4 of 7, gave moments to 7 of 18 that have no magnetic order, and made weak magnets' moments several times too large. Its competing phases and elements may have used any of our builds. Put on one zero, their energies agreed within 0.13 meV per atom in nine of ten, but about one magnetic run in fifty ended in another state."}, "notes": ["The moments are spins alone, and a site's is that within a sphere whose radius is about 0.4 of its atom's shortest bond.", "A label such as Ti1 counts that element's sites, in the structure's order.", "The values with spin–orbit coupling rest on a further run, with no atom moved and the spins started along c. All the others leave it out.", "r²SCAN can give a metal moments that are too large, or that the real one lacks, and can choose the wrong order."], "caution": "Some of these results are doubtful; see the notes after them.", "values": {"magnetic_order": "antiferromagnetic", "kind_of_order_is_decided_in_this_method": true, "net_moment_μB_per_formula_unit": 0.0, "site_moments_μB": {"Ti1": [0.45, -0.45], "Ti2": [0.66, -0.66, 0.23, -0.23]}, "with_spin_orbit": {"sizes_of_spin_moments_μB": {"Ti": {"from": 0.23, "to": 0.67}}}, "without_it_on_the_same_k_points": {"sizes_of_spin_moments_μB": {"Ti": {"from": 0.23, "to": 0.67}}}, "list_of_orders": [{"order": "the ground state's order (spins opposed in half of the Ti1–Ti2 pairs at 2.75 Å, half at 2.90 Å, none of the Ti1–Ti1 pairs at 3.49 Å and half at 4.51 Å)", "energy_meV_per_magnetic_atom": -1.7}, {"order": "parallel spins (0.6 μB on only 1/3 of the Ti)", "energy_meV_per_magnetic_atom": 0}, {"order": "spins opposed in none of the Ti1–Ti1 pairs at 3.49 Å and all at 4.51 Å (0.5 μB on only 1/3 of the Ti)", "energy_meV_per_magnetic_atom": 4.1}]}, "structure": {"cell": {"a": 6.167, "b": 9.71, "c": 4.737}, "sites": [["Ti", "4c", 0, 0.1313, 0.25], ["Ti", "8g", 0.2359, 0.4053, 0.25], ["Sb", "4c", 0, 0.6681, 0.25]], "relaxed_in": "r²SCAN", "starting_structure": "a calculated one from the Open Quantum Materials Database"}, "ground_state": {"method": "r²SCAN", "program": "dft", "energy_above_hull_meV_per_atom": 20}, "notes_on_the_results": {"notes": ["By their coarse meshes of k-points, the list's energies can be several meV off.", "The crystal lies 20 meV per atom above another structure of this formula, a measured one (COD 1531827) in space group Pm-3n.", "Spins are parallel out to 2.90 Å, and opposed in all of the Ti1–Ti2 pairs at 3.03 Å and in none of the Ti1–Ti1 pairs at 3.48 Å. That leaves out the Ti atoms with smaller moments.", "This is the lowest state found from 12 collinear starts. The list's distances and energies, per magnetic atom, are from rougher runs with fewer k-points, on the structure relaxed from parallel spins. With the two compared states relaxed and with the full k-points, this state lies 7.0 meV per magnetic atom below parallel spins. The list leaves out further states, from +7.2 up. The atoms that count as magnetic here are 2/3 of the Ti.", "In its magnetic order, a distortion strains the crystal by up to 1.2% and shifts atoms by up to 0.04 Å, which is averaged out in the structure that is given."]}}